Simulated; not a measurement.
{"formula": "Rb3CuBr5", "space_group": "I422", "property": "relaxed structure and formation energy", "method": {"name": "r²SCAN+U+rVV10 (U = 3 eV on Cu)", "program": "dft", "known_error": "On oxides, oxysalts and halides of mono- and divalent Cu in our tests, each left out of the fit of its elements' energies, it missed measured formation enthalpies by 0.02 eV per atom on average. Its competing phases and elements may have used any of our builds. Put on one zero, their energies agreed within 0.13 meV per atom in nine of ten, but about one magnetic run in fifty ended in another state."}, "notes": ["A learned potential took the relaxation's first steps, and DFT finished it. No distortion of lower symmetry was looked for, except any that an order of spins or orbitals brings, so the crystal may be unstable against one.", "The hull is built from a list of measured and predicted phases of these elements, in the same method. Most of those were relaxed by a learned potential and then loosely by DFT, which in a few left the potential's cell as it was.", "The energies of the metals with a U, and of O₂, F₂ and Cl₂, each have a shift that is fitted to measured formation enthalpies.", "A label such as Rb1 counts that element's sites, in the structure's order.", "The formation energy is relative to bcc Rb, Cu's fitted energy and solid Br₂.", "In our tests on five chlorides and bromides, the gap in r²SCAN with a U was up to 1.5 eV too narrow.", "r²SCAN+U+rVV10 can choose the wrong magnetic order, or give one to a crystal that really has none.", "With a U, an order of the d orbitals can distort a crystal far more than it really does."], "caution": "Some of these results are doubtful; see the notes after them.", "structure": {"cell": {"a": 8.967, "c": 15.125}, "sites": [["Rb", "2a", 0, 0, 0], ["Rb", "2b", 0, 0, 0.5], ["Rb", "8j", 0.1587, 0.6587, 0.25], ["Cu", "4c", 0, 0.5, 0], ["Br", "4e", 0, 0, 0.2706], ["Br", "16k", 0.1277, 0.3391, 0.0994]], "relaxed_in": "r²SCAN+U+rVV10 (U = 3 eV on Cu)", "before_relaxation": {"source": "a calculated one from the Alexandria database", "space_group": "I4/mcm", "cell": {"a": 9.362, "c": 15.213}, "sites": [["Rb", "4a", 0, 0, 0.25], ["Rb", "8h", 0.1613, 0.6613, 0], ["Cu", "4b", 0, 0.5, 0.25], ["Br", "4c", 0, 0, 0], ["Br", "16l", 0.141, 0.641, 0.35]]}}, "values": {"formation_energy_eV_per_atom": -1.473, "energy_above_hull_meV_per_atom": 9, "band_gap_eV": 0.62, "gap_is_direct": false, "least_direct_gap_eV": 0.64, "density_g_per_cm3": 3.93, "volume_Å3_per_atom": 33.78, "magnetic_order": "ferromagnetic", "kind_of_order_is_decided_in_this_method": false, "net_moment_μB_per_formula_unit": 1.0, "dimensions_of_bonding": 3, "is_polar": false, "nearest_neighbours_Å": {"Cu–Br": 2.38, "Rb–Br": 3.39}, "neighbours": {"Rb1": "10 Br (8 at 3.58 and 2 at 4.09 Å)", "Rb2": "10 Br (2 at 3.47 and 8 at 3.94 Å, the nearest two 180° apart)", "Rb3": "8 Br (4 at 3.39, 2 at 3.43 and 2 at 3.67 Å)", "Cu": "4 Br at 2.38 Å [CuBr₄ tetrahedron, angles 102 to 122°]", "Br1": "6 Rb (4 at 3.39, 1 at 3.47 and 1 at 4.09 Å)", "Br2": "1 Cu at 2.38 Å and 5 Rb at 3.39 to 3.94 Å"}, "lowest_mixture_of_other_formulas": [{"formula": "Rb3Cu2Br7", "space_group": "Ccce", "share_of_atoms": 0.667, "formation_energy_eV_per_atom": -1.231, "structure_is_by_analogy": true}, {"formula": "RbBr", "space_group": "Pm-3m", "share_of_atoms": 0.333, "formation_energy_eV_per_atom": -1.985, "structure_is_from": "the Materials Project"}], "energy_above_that_mixture_meV_per_atom": 9}, "notes_on_the_results": {"notes": ["The lowest orders that were compared lie within 1 meV per magnetic atom of each other, so in this method the crystal would order only below about 10 K, if at all, unless other pairs of spins couple more strongly.", "The crystal's relaxation began in space group I4/mcm with 18 atoms in the primitive cell, and didn't keep that symmetry.", "The RbBr in the mixture lies 3 meV per atom below its usual form, which is in space group Fm-3m (COD 9009737).", "No other structure of this formula was found to lie lower.", "The magnetic order is undecided, since the lowest states are too close to rank with confidence.", "Occupations of the d shells' natural orbitals, out of 1 for each spin, with U = 3 eV on Cu: Cu, majority 1.00 × 5 and minority 1.00 × 4, 0.52.", "The electrons with a U may settle in several states, and this is the lowest that a search found in this cell. The orbitals with a U have less symmetry than the starting structure, and the atoms were free to follow.", "The band gap is indirect, from the zone-boundary point k = (0, 0, 1) to the zone-boundary point k = (0.5, 0.5, 0.5). Both edges of the gap belong to the minority spin. The least direct gap within one spin lies at the zone-boundary point k = (0, 0, 1). Here k is in the reciprocal axes of the conventional cell."]}, "run_times": {"relaxation_and_ground_state": ["The learned potential PET-MAD, first guess at the structure, which DFT may not use (18 atoms): 13 s on 4 vCPUs (AMD EPYC).", "r²SCAN+U+rVV10 single point (18 atoms, 16 k-points, spin-polarised): 3.4 min on 4 vCPUs (Intel Xeon).", "r²SCAN+U+rVV10 search for the lowest filling of the orbitals, 3 runs (18 atoms, 9 k-points, spin-polarised, light settings): 68 s to 15 min each on 4 vCPUs (Intel Xeon), summing to 17 min.", "r²SCAN+U+rVV10 single point, 9 runs (18 atoms): from 33 s (16 k-points, spin-polarised, light settings) to 74 s (16 k-points, spin-polarised) on 4 vCPUs (Intel Xeon), summing to 7.1 min.", "r²SCAN+U+rVV10 single point, 11 runs (spin-polarised): from 17 s (18 atoms, 32 k-points, light settings) to 4.1 min (36 atoms, 64 k-points) on 16 vCPUs (Intel Xeon), summing to 10 min.", "r²SCAN+U+rVV10 relaxation, 2 runs (18 atoms, 32 k-points, spin-polarised): 14 s (2 steps) and 40 s (5 steps) on 16 vCPUs (Intel Xeon).", "r²SCAN+U+rVV10 single point with band energies, 2 runs (18 atoms, 128 k-points, spin-polarised): 37 s (bands at 19 k-points) and 58 s (bands at 42 k-points) on 16 vCPUs (Intel Xeon).", "Together these used 5.2 vCPU-hours."]}}